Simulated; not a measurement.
{"formula": "Na2Pb3ZrS6", "space_group": "C2/m", "property": "Bader charges", "method": {"name": "r²SCAN, with Bader's analysis of the density", "program": "our DFT code", "known_error": "In our tests on over 100 crystals, our DFT code's and VASP's mean charges of an element differed by 0.01 e in the median, and by about 0.3 e at most, in perchlorates, where our DFT code's match a calculation with all the electrons."}, "notes": ["A Bader charge is not an oxidation state: in a salt it's usually smaller, and in an alloy it also counts how the atoms share the space.", "Our own script averages the atoms' charges, and gives any maximum of the density on a bond between two like atoms of a non-metal or metalloid to those atoms.", "The values leave out spin–orbit coupling.", "The remaining notes are on the crystal's structure and ground state.", "Without spin–orbit coupling, the gap in r²SCAN of a compound of Pb, Bi or Po can be far wider than the real one, as it is in PbTe and Bi₂Te₃.", "With spin–orbit coupling a gap in r²SCAN is usually too narrow, so it needn't be nearer the real one than the gap without."], "structure": {"cell": {"a": 7.094, "b": 12.229, "c": 7.023, "beta": 108.93}, "sites": [["Na", "4g", 0, 0.168, 0], ["Pb", "2c", 0, 0, 0.5], ["Pb", "4h", 0, 0.3346, 0.5], ["Zr", "2b", 0, 0.5, 0], ["S", "4i", 0.2768, 0, 0.2388], ["S", "8j", 0.2254, 0.3507, 0.2207]], "relaxed_in": "r²SCAN", "starting_structure": "a calculated one from the Alexandria database"}, "values": {"mean_charges_e": {"Na": 0.86, "Pb": 1.07, "Zr": 2.2, "S": -1.19}, "mean_basin_volumes_Å3": {"Na": 9.4, "Pb": 24.6, "Zr": 13.0, "S": 30.4}}, "ground_state": {"method": "r²SCAN", "program": "our DFT code", "energy_above_hull_meV_per_atom": 29, "magnetic_order": "none"}, "run_times": {"this_property": ["Our DFT code, r²SCAN single point with Bader charges (12 atoms, 135 k-points): 35 s on 4 vCPUs (Intel Xeon)."]}}